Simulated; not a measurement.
{"molecule": "HfEtCl2", "what": "How dichloro(ethyl)hafnium ionises, takes up an electron and breaks into ions, in the gas", "formula": "C2H5Cl2Hf", "ligands": {"Et": "ethyl"}, "about": "Each species is calculated as one molecule in vacuum, in its lowest form found. Molecules are chosen to fill series, and some have never been made.", "series": ["The ions of MEtCl2, in the gas", "The ions of HfCl2X, in the gas", "The ions of HfEtClₙ, in the gas", "Ions by the loss of Et from MEtCl2, in the gas", "Ions by the loss of X from HfCl2X, in the gas", "Ions by the loss of Et from HfEtClₙ, in the gas", "Ions by the loss of Cl from MEtCl2, in the gas", "Ions by the loss of Cl from HfCl2X, in the gas", "Ions by the loss of Cl from HfEtClₙ, in the gas"], "method": {"program": "PySCF 2.15.1, with density fitting. Our own code converges most of its orbitals, by direct minimisation, moves the atoms, and does some of its sums in a faster order.", "structures": "Relaxed in ωB97X-D3(BJ) and def2-TZVP (def2-SVP on C and H past 12 atoms), with core potentials beyond Kr, and with diffuse s and p functions for an anion. Differences of its forces gave the harmonic vibrations. Hirshfeld's charges and spins rest on spherical, spin-restricted Hartree–Fock atoms in their ground configurations, with fractional fillings.", "search": "A neutral's shapes, conformers and spins were searched with the learned potential OrbMol-v2, and then with DFT. Each ion was relaxed in its likely spins, first in def2-SVP, from the neutral's structure, from forms that the potential proposed and, with up to 8 atoms, from stretched and bent ones. It's the lowest form that any start reached, even if its bonds changed. Other isomers weren't searched for, and may lie lower. For HfEtCl, a low form with other bonds that the search had passed over was then tried in ωB97M-V. Whatever its spin, such a further form is given only if, with the shared terms, it's over 0.05 eV below the first in ωB97M-V, and below it in another functional too.", "energies": "Differences of single points on those structures, with all electrons and scalar relativity (X2C), in x2c-TZVPPall with diffuse s, p and d functions (on H, x2c-TZVPall with a diffuse s). Each electronic state is the lowest found in ωB97X-D3(BJ), and the other methods start from it. Open shells are unrestricted, and so is a singlet where that was found to lower it. The main method is ωB97M-V, whose VV10 term is added after convergence, and B2GP-PLYP is a double hybrid. Each species has the spin that is lowest in ωB97M-V, unless all three other functionals put another lower. PBE0, and r²SCAN more so, tend to spread a hole or an extra electron too widely, which makes such ions too stable. An anion counts only if it holds its electron, in ωB97M-V and at its own structure, since the energy of one that doesn't depends on the basis.", "CCSD(T)": "On BHandHLYP's determinant of the same state, in x2c-QZVPPall with diffuse s to f functions (on H, x2c-TZVPPall with diffuse s and p). The empty orbitals are cut to the natural ones with fillings over about 10⁻⁴, and MP2 adds the rest. The valence is correlated, with the outer core of groups 1 to 12 and the filled d shell of groups 13 and 14. It isn't extrapolated to a complete basis.", "shared_terms": "Every method's value includes the same spin–orbit shift, from two-component X2C with Boettger's screening, in a split-valence basis, with 30% exact and 70% non-collinear Slater exchange, whose spin part is scaled where a transition metal's spin would otherwise change. In tests that scaling itself lowered a state by up to 0.14 eV (2% of an ionisation energy), and which states had it isn't recorded. The shift can also miss much of a degenerate level's lowering, which matters most in small radicals of heavy metals. Adiabatic values and thresholds are for 0 K, with the same unscaled zero-point energies. Vertical ones have none. An affinity is positive where the anion lies below the neutral.", "neutrals_whose_search_was_refined_in_PBE0-D3(BJ)_in_dft": ["HfEtCl2", "HfCl2", "C2H5"]}, "checks_against_measurements": ["On 24 measured vertical ionisation energies of transition metals' compounds (d⁰ and d¹⁰ halides and oxides, metallocenes and two carbonyls), ωB97M-V is off by a mean of 0.22 eV (2.3%), which passes the limit of 5% that was set beforehand, as do its trends. It had no case like this one, so this counts as unchecked.", "On 23 measured adiabatic ionisation energies of transition metals' compounds (small oxides, carbonyls, Cp compounds and three monofluorides), ωB97M-V is off by a mean of 0.22 eV (2.9%), which passes the limit of 5% that was set beforehand, as do its trends. It had no case like this one, so this counts as unchecked.", "On 36 measured adiabatic electron affinities of transition metals' compounds (mostly oxides and carbonyls, with only two halides), ωB97M-V is off by a mean of 0.20 eV (9.8%), which passes the limit of 12% that was set beforehand, as do its trends. It had no case like this one, so this counts as unchecked.", "On 14 measured vertical detachment energies (two thirds of them of metal halides' closed-shell anions), ωB97M-V is off by a mean of 0.13 eV (2.7%), but that is too few to judge. It gave no value for 1 more. Its mean signed error is -2.0%, and its largest is 0.22 eV. Its differences between related molecules are 17% off, and 5 of the 5 that are clearly not zero have the right sign. The other methods' mean errors are PBE0-D3(BJ) 11.1% on 14, r²SCAN-D4 15.0% on 14, B2GP-PLYP-D3(BJ) 5.4% on 14, CCSD(T) 1.2% on 14.", "On 16 measured thresholds of dissociative ionisation (of halomethanes, three hydrides and three carbonyls), ωB97M-V is off by a mean of 0.25 eV (2.1%), which passes the limit of 3% that was set beforehand, as do its trends. It had no case like this one, so this counts as unchecked.", "Vertical affinities and the other thresholds have no check of their own."], "check_of_the_search": "120 of these molecules, of up to 25 atoms, were drawn at random and calculated again from other starts, with twice the search. Of 63 main-group ones, 59 kept their ionisation energies and adiabatic affinity within 0.05 eV (about 0.5% of an ionisation energy), and in 1 a value changed by over 0.2 eV or only one search found the ion. Of 57 with a transition metal, 54 kept their ionisation energies and adiabatic affinity within 0.05 eV (about 0.5% of an ionisation energy), and in none a value changed by over 0.2 eV or only one search found the ion.", "check_in_a_second_code": "Psi4 1.11 repeated ωB97M-V's single points for 56 small molecules drawn at random, from its own first guess and with no search for the electronic state. Of 99 adiabatic ionisation energies and affinities, 88 agree within 0.02 eV (about 0.2% of an ionisation energy, or 1% of an affinity), and 9 differ by over 0.1 eV. In 8 of those Psi4's total energies are the higher, as they would be if it stopped in a higher state. The median difference is 0.3 meV. ", "doubts": ["Some of these results are doubtful; see the notes after them."], "ionisation": {"vertical_ionisation_energy": {"eV": {"ωB97M-V": 7.53, "PBE0-D3(BJ)": 7.55, "r²SCAN-D4": 7.61, "B2GP-PLYP-D3(BJ)": 7.53, "CCSD(T)": 7.54}, "agreement": "They agree on its sign, and span 0.08 eV (1% of ωB97M-V's).", "of_which_eV": {"spin–orbit": 0.01}}, "adiabatic_ionisation_energy": {"the_ion_is": "rearranged", "eV": {"ωB97M-V": 6.7, "PBE0-D3(BJ)": 6.69, "r²SCAN-D4": 6.7, "B2GP-PLYP-D3(BJ)": 6.68, "CCSD(T)": 6.74}, "agreement": "They agree on its sign, and span 0.06 eV (1% of ωB97M-V's).", "of_which_eV": {"zero-point": 0.02, "spin–orbit": -0.01}}, "the_ion's_relaxation_from_the_neutral's_structure_in_ωB97M-V_eV": -0.82, "the_orbital_that_is_emptied_in_ωB97M-V": {"percent_on": {"Hf 5d": 64, "Hf 6s": 29, "beyond the free atoms' filled and partly filled shells": 7}, "rms_radius_Å": 1.6, "without_that_electron_it_is_a": "singlet"}, "notes": ["HfEtCl2⁺ has 1 new Hf–C contact at a bonding distance (2.52 Å) and 1 new Hf–H contact at a bonding distance (2.15 Å).", "A spectrum is unlikely to show the adiabatic value, since that form is so unlike the neutral, and a barrier may lie between them."]}, "attachment": {"vertical_electron_affinity": {"eV": {"ωB97M-V": 0.99, "PBE0-D3(BJ)": 0.9, "r²SCAN-D4": 0.83, "B2GP-PLYP-D3(BJ)": 1.03, "CCSD(T)": 1.14}, "agreement": "They agree on its sign, and span 0.31 eV (31% of ωB97M-V's).", "of_which_eV": {"spin–orbit": 0.01}}, "adiabatic_electron_affinity": {"eV": {"ωB97M-V": 1.05, "PBE0-D3(BJ)": 0.92, "r²SCAN-D4": 0.85, "B2GP-PLYP-D3(BJ)": 1.07, "CCSD(T)": 1.2}, "agreement": "They agree on its sign, and span 0.35 eV (33% of ωB97M-V's).", "of_which_eV": {"zero-point": 0.02, "spin–orbit": 0.01}}, "anion's_vertical_detachment_energy": {"eV": {"ωB97M-V": 1.14, "PBE0-D3(BJ)": 1.03, "r²SCAN-D4": 0.96, "B2GP-PLYP-D3(BJ)": 1.15, "CCSD(T)": 1.27}, "agreement": "They agree on its sign, and span 0.31 eV (27% of ωB97M-V's).", "of_which_eV": {"spin–orbit": 0.01}}, "the_ion's_relaxation_from_the_neutral's_structure_in_ωB97M-V_eV": -0.04, "the_extra_electron's_orbital_in_the_relaxed_anion_in_ωB97M-V": {"percent_on": {"Hf 5d": 52, "Hf 6s": 39, "beyond the free atoms' filled and partly filled shells": 6}, "rms_radius_Å": 2.1, "without_that_electron_it_is_a": "doublet"}}, "breaking": {"a_threshold_is": "The least energy that an electron has to bring, for two parts at rest in their lowest forms. An ion can appear later than that, since no barrier or rate of breaking is calculated, and attachment happens only at the molecule's resonances, which aren't calculated either. A negative threshold means that the step gives out energy. To break a bond into neutrals or an ion pair, an electron usually has to excite the molecule first, which can take several eV more than the energy given. Only the breaks that are listed were calculated, and another, such as one within a ligand or the loss of H2 or HX, may need less.", "breaks": [{"parts": [{"species": "HfCl2", "name": "hafnium dichloride", "spins": {"HfCl2": "singlet", "HfCl2⁺": "doublet", "HfCl2⁻": "doublet"}, "in_ωB97M-V_eV": {"adiabatic ionisation energy": 7.66, "adiabatic electron affinity": 1.25}}, {"species": "C2H5", "name": "ethyl radical", "spins": {"C2H5": "doublet", "C2H5⁺": "singlet", "C2H5⁻": "singlet"}, "in_ωB97M-V_eV": {"adiabatic ionisation energy": 7.99, "adiabatic electron affinity": -0.24}}], "thresholds": [{"bond dissociation energy at 0 K": "HfEtCl2 → HfCl2 + C2H5", "eV": {"ωB97M-V": 2.78, "PBE0-D3(BJ)": 2.94, "r²SCAN-D4": 2.94, "B2GP-PLYP-D3(BJ)": 2.91, "CCSD(T)": 2.82}, "agreement": "They agree on its sign, and span 0.16 eV (6% of ωB97M-V's).", "of_which_eV": {"zero-point": -0.1, "spin–orbit": -0.02}}, {"dissociative ionisation": "e⁻ + HfEtCl2 → HfCl2⁺ + C2H5 + 2 e⁻", "eV": {"ωB97M-V": 10.45, "PBE0-D3(BJ)": 10.34, "r²SCAN-D4": 10.28, "B2GP-PLYP-D3(BJ)": 10.37, "CCSD(T)": 10.44}, "agreement": "They agree on its sign, and span 0.17 eV (2% of ωB97M-V's).", "of_which_eV": {"zero-point": -0.09, "spin–orbit": 0.02}, "dissociation_energy_of_HfEtCl2⁺_into_these_in_ωB97M-V_eV": 3.75}, {"dissociative ionisation": "e⁻ + HfEtCl2 → HfCl2 + C2H5⁺ + 2 e⁻", "eV": {"ωB97M-V": 10.78, "PBE0-D3(BJ)": 11.1, "r²SCAN-D4": 11.23, "B2GP-PLYP-D3(BJ)": 11.0, "CCSD(T)": 10.91}, "agreement": "They agree on its sign, and span 0.45 eV (4% of ωB97M-V's).", "of_which_eV": {"zero-point": -0.07, "spin–orbit": -0.02}, "dissociation_energy_of_HfEtCl2⁺_into_these_in_ωB97M-V_eV": 4.08}, {"dissociative attachment": "e⁻ + HfEtCl2 → HfCl2⁻ + C2H5", "eV": {"ωB97M-V": 1.53, "PBE0-D3(BJ)": 1.66, "r²SCAN-D4": 1.7, "B2GP-PLYP-D3(BJ)": 1.56, "CCSD(T)": 1.48}, "agreement": "They agree on its sign, and span 0.22 eV (14% of ωB97M-V's).", "of_which_eV": {"zero-point": -0.11, "spin–orbit": -0.07}, "dissociation_energy_of_HfEtCl2⁻_into_these_in_ωB97M-V_eV": 2.58}, {"dissociative attachment": "e⁻ + HfEtCl2 → HfCl2 + C2H5⁻", "eV": {"ωB97M-V": 3.03, "PBE0-D3(BJ)": 3.33, "r²SCAN-D4": 3.38, "B2GP-PLYP-D3(BJ)": 3.25, "CCSD(T)": 3.05}, "agreement": "They agree on its sign, and span 0.35 eV (12% of ωB97M-V's).", "of_which_eV": {"zero-point": -0.14, "spin–orbit": -0.02}, "dissociation_energy_of_HfEtCl2⁻_into_these_in_ωB97M-V_eV": 4.07}, {"ion pair": "e⁻ + HfEtCl2 → HfCl2⁻ + C2H5⁺ + e⁻", "eV": {"ωB97M-V": 9.53, "PBE0-D3(BJ)": 9.82, "r²SCAN-D4": 9.99, "B2GP-PLYP-D3(BJ)": 9.65, "CCSD(T)": 9.57}, "agreement": "They agree on its sign, and span 0.46 eV (5% of ωB97M-V's).", "of_which_eV": {"zero-point": -0.07, "spin–orbit": -0.07}}]}, {"parts": [{"species": "HfEtCl", "name": "chloro(ethyl)hafnium", "spins": {"HfEtCl": "singlet", "HfEtCl⁺": "doublet", "HfEtCl⁻": "doublet"}, "in_ωB97M-V_eV": {"adiabatic ionisation energy, to HfEtCl⁺ (rearranged)": 6.66, "adiabatic electron affinity": 0.72}, "notes": ["HfEtCl⁺ has 1 new Hf–C contact at a bonding distance (2.44 Å).", "In the search's def2-SVP, the lowest form with the neutral's bonds is a doublet 0.1 eV higher, which may not be a minimum."]}, {"species": "Cl", "name": "chlorine atom", "spins": {"Cl": "doublet", "Cl⁺": "triplet", "Cl⁻": "singlet"}, "in_ωB97M-V_eV": {"adiabatic ionisation energy": 12.99, "adiabatic electron affinity": 3.59}}], "thresholds": [{"bond dissociation energy at 0 K": "HfEtCl2 → HfEtCl + Cl", "eV": {"ωB97M-V": 5.14, "PBE0-D3(BJ)": 5.34, "r²SCAN-D4": 5.44, "B2GP-PLYP-D3(BJ)": 5.21, "CCSD(T)": 5.05}, "agreement": "They agree on its sign, and span 0.39 eV (8% of ωB97M-V's).", "of_which_eV": {"zero-point": -0.03, "spin–orbit": -0.09}}, {"dissociative ionisation": "e⁻ + HfEtCl2 → HfEtCl⁺ (rearranged) + Cl + 2 e⁻", "eV": {"ωB97M-V": 11.81, "PBE0-D3(BJ)": 11.73, "r²SCAN-D4": 11.81, "B2GP-PLYP-D3(BJ)": 11.79, "CCSD(T)": 11.81}, "agreement": "They agree on its sign, and span 0.08 eV (1% of ωB97M-V's).", "of_which_eV": {"zero-point": -0.03, "spin–orbit": -0.05}, "dissociation_energy_of_HfEtCl2⁺_into_these_in_ωB97M-V_eV": 5.11}, {"dissociative ionisation": "e⁻ + HfEtCl2 → HfEtCl + Cl⁺ + 2 e⁻", "eV": {"ωB97M-V": 18.13, "PBE0-D3(BJ)": 18.31, "r²SCAN-D4": 18.47, "B2GP-PLYP-D3(BJ)": 18.09, "CCSD(T)": 17.95}, "agreement": "They agree on its sign, and span 0.52 eV (3% of ωB97M-V's).", "of_which_eV": {"zero-point": -0.03, "spin–orbit": -0.06}, "dissociation_energy_of_HfEtCl2⁺_into_these_in_ωB97M-V_eV": 11.43}, {"dissociative attachment": "e⁻ + HfEtCl2 → HfEtCl⁻ + Cl", "eV": {"ωB97M-V": 4.42, "PBE0-D3(BJ)": 4.49, "r²SCAN-D4": 4.65, "B2GP-PLYP-D3(BJ)": 4.45, "CCSD(T)": 4.3}, "agreement": "They agree on its sign, and span 0.35 eV (8% of ωB97M-V's).", "of_which_eV": {"zero-point": -0.08, "spin–orbit": -0.13}, "dissociation_energy_of_HfEtCl2⁻_into_these_in_ωB97M-V_eV": 5.46}, {"dissociative attachment": "e⁻ + HfEtCl2 → HfEtCl + Cl⁻", "eV": {"ωB97M-V": 1.55, "PBE0-D3(BJ)": 1.82, "r²SCAN-D4": 1.87, "B2GP-PLYP-D3(BJ)": 1.7, "CCSD(T)": 1.53}, "agreement": "They agree on its sign, and span 0.34 eV (22% of ωB97M-V's).", "of_which_eV": {"zero-point": -0.03, "spin–orbit": -0.05}, "dissociation_energy_of_HfEtCl2⁻_into_these_in_ωB97M-V_eV": 2.6}, {"ion pair": "e⁻ + HfEtCl2 → HfEtCl⁺ (rearranged) + Cl⁻ + e⁻", "eV": {"ωB97M-V": 8.22, "PBE0-D3(BJ)": 8.21, "r²SCAN-D4": 8.24, "B2GP-PLYP-D3(BJ)": 8.28, "CCSD(T)": 8.29}, "agreement": "They agree on its sign, and span 0.08 eV (1% of ωB97M-V's).", "of_which_eV": {"zero-point": -0.03, "spin–orbit": -0.01}}]}], "notes": ["In ωB97M-V the lowest dissociative ionisation here is e⁻ + HfEtCl2 → HfCl2⁺ + C2H5 + 2 e⁻, at 10.45 eV. It's the lowest in the other methods too.", "In ωB97M-V the lowest dissociative attachment here is e⁻ + HfEtCl2 → HfCl2⁻ + C2H5, at 1.53 eV. It's the lowest in the other methods too."]}, "structures": [{"species": "HfEtCl2", "spin": "doublet", "⟨S²⟩_in_ωB97M-V": 0.75, "in_ωB97X-D3(BJ)": {"parts": [{"part": "Hf", "count": 1, "Hirshfeld_charge_e": 0.61, "Hirshfeld_spin": 0.93}, {"part": "Et", "count": 1, "distances_Å": {"Hf–C": 2.19}, "Hirshfeld_charge_e": -0.17, "Hirshfeld_spin": 0.04}, {"part": "Cl", "count": 2, "distances_Å": {"Hf–Cl": 2.345}, "Hirshfeld_charge_e": -0.22, "Hirshfeld_spin": 0.02}], "angles_degrees": {"C–Hf–Cl": [113, 116], "Cl–Hf–Cl": [131]}, "zero_point_energy_eV": 1.776, "atoms_Å": "Hf 0.000 0.000 0.000; C -1.696 -1.098 2.437; C -0.663 -1.553 1.394; H -1.991 -1.911 3.107; H -1.305 -0.289 3.062; H -2.606 -0.721 1.963; H -1.061 -2.383 0.789; H 0.236 -1.957 1.885; Cl 1.752 -0.687 -1.400; Cl -1.119 2.058 0.159"}}, {"species": "HfEtCl2⁺", "spin": "singlet", "spins_relaxed": ["singlet", "triplet"], "starts_relaxed": {"by the learned potential": 44, "by DFT": 4}, "in_ωB97X-D3(BJ)": {"parts": [{"part": "Hf", "count": 1, "Hirshfeld_charge_e": 0.97}, {"part": "Et", "count": 1, "distances_Å": {"Hf–C": 2.117}, "Hirshfeld_charge_e": 0.18}, {"part": "Cl", "count": 2, "distances_Å": {"Hf–Cl": 2.277}, "Hirshfeld_charge_e": -0.07}], "angles_degrees": {"C–Hf–Cl": [109], "Cl–Hf–Cl": [118]}, "zero_point_energy_eV": 1.794, "atoms_Å": "Hf 0.000 0.000 0.000; C -1.303 -1.738 1.274; C 0.049 -1.187 1.752; H -1.290 -2.803 1.045; H -2.135 -1.502 1.938; H -1.684 -1.302 0.276; H 0.824 -1.952 1.796; H -0.024 -0.653 2.699; Cl 1.709 -0.627 -1.367; Cl -0.144 2.195 0.588"}}, {"species": "HfEtCl2⁻", "spin": "singlet", "spins_relaxed": ["singlet", "triplet"], "starts_relaxed": {"by the learned potential": 44, "by DFT": 6}, "in_ωB97X-D3(BJ)": {"parts": [{"part": "Hf", "count": 1, "Hirshfeld_charge_e": 0.05}, {"part": "Et", "count": 1, "distances_Å": {"Hf–C": 2.216}, "Hirshfeld_charge_e": -0.36}, {"part": "Cl", "count": 2, "distances_Å": {"Hf–Cl": 2.399}, "Hirshfeld_charge_e": -0.34}], "angles_degrees": {"C–Hf–Cl": [105, 115], "Cl–Hf–Cl": [140]}, "zero_point_energy_eV": 1.752, "atoms_Å": "Hf 0.000 0.000 0.000; C -2.000 -1.016 -2.317; C -0.528 -0.691 -2.038; H -2.359 -1.808 -1.651; H -2.636 -0.143 -2.136; H -2.187 -1.348 -3.348; H 0.111 -1.573 -2.218; H -0.168 0.106 -2.710; Cl -1.834 0.173 1.537; Cl 2.381 0.355 -0.072"}}], "notes_on_the_results": {"doubts": ["In the reference determinant of CCSD(T), HfCl2 is a mixture of spins (⟨S²⟩ is 0.51, against 0.00 for a pure singlet), which makes CCSD(T) and B2GP-PLYP-D3(BJ) less sure."]}, "run_times": ["ωB97X-D3(BJ) relaxations of a neutral species, with its vibrations, and its single points in four functionals and with spin–orbit coupling, and its ions at that structure, its Hartree–Fock orbitals and its dipole in small fields, in PySCF (10 atoms): 812 s on 8 vCPUs (AMD EPYC).", "CCSD(T) in a quadruple-zeta basis, in PySCF, 6 runs (10 atoms): 231 to 2,755 s each on 16 vCPUs (AMD EPYC).", "search over the ions' shapes, conformers and spins, with the learned potential OrbMol-v2, 4 runs (3 to 10 atoms): 21 to 63 s each on 4 vCPUs (AMD EPYC).", "ωB97X-D3(BJ) relaxations of a cation, with its vibrations, and its single points in four functionals and with spin–orbit coupling, in PySCF (10 atoms): 486 s on 8 vCPUs (Intel Xeon).", "ωB97X-D3(BJ) relaxations of an anion, with its vibrations, and its single points in four functionals and with spin–orbit coupling, in PySCF (10 atoms): 926 s on 8 vCPUs (AMD EPYC).", "ωB97X-D3(BJ) relaxations of a neutral species, with its vibrations, and its single points in four functionals and with spin–orbit coupling, and its ions at that structure, its Hartree–Fock orbitals and its dipole in small fields, in PySCF, 5 runs (1 to 9 atoms): 20 to 1,403 s each on 4 vCPUs (AMD EPYC).", "CCSD(T) in a quadruple-zeta basis, in PySCF, 9 runs (3 to 9 atoms): 172 to 1,124 s each on 8 vCPUs (AMD EPYC, Intel Xeon).", "ωB97X-D3(BJ) relaxations of a cation, with its vibrations, and its single points in four functionals and with spin–orbit coupling, in PySCF, 4 runs (1 to 9 atoms): 14 to 637 s each on 4 vCPUs (AMD EPYC).", "ωB97X-D3(BJ) relaxations of an anion, with its vibrations, and its single points in four functionals and with spin–orbit coupling, in PySCF, 4 runs (1 to 9 atoms): 13 to 1,730 s each on 4 vCPUs (AMD EPYC, Intel Xeon).", "CCSD(T) in a quadruple-zeta basis, in PySCF, 6 runs (1 to 7 atoms): 6 to 39 s each on 4 vCPUs (AMD EPYC).", "search over shapes, conformers and spins, with the learned potential OrbMol-v2 (9 atoms): 29 s on 4 vCPUs (AMD EPYC)."]}